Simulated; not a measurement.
{"formula": "Rb2ZnBr4", "space_group": "P2_1/c", "property": "electric field gradients and quadrupole couplings", "method": {"name": "r²SCAN+rVV10", "program": "dft", "known_error": "In our tests on 74 crystals, 83 quadrupole couplings of various elements lay typically 10% from the measured ones, and within 25% four times in five, though small ones can be far off."}, "notes": ["The gradients are for atoms at rest. Vzz is the tensor's principal value of largest size. A coupling is the size of eQVzz/h, for the isotope's tabulated quadrupole moment Q (Stone, IAEA, INDC(NDS)-0833, 2021). A site's number counts its element's sites in the structure's order.", "The remaining notes are on the crystal's structure and ground state.", "The gap of a halide in r²SCAN+rVV10 is typically 25 to 35% too narrow, by our tests."], "caution": "Some of these results are doubtful; see the notes after them.", "values": {"sites": {"Rb1": {"Vzz_1e21_V_per_m2": 1.75, "asymmetry": 0.85, "isotope": "87Rb", "quadrupole_coupling_size_MHz": 5.64, "highest_NQR_line_MHz": 3.14}, "Rb2": {"Vzz_1e21_V_per_m2": 0.96, "asymmetry": 0.98, "isotope": "87Rb", "quadrupole_coupling_size_MHz": 3.11, "highest_NQR_line_MHz": 1.79}, "Zn": {"Vzz_1e21_V_per_m2": -0.92, "asymmetry": 0.18, "isotope": "67Zn", "quadrupole_coupling_size_MHz": 2.7, "highest_NQR_line_MHz": 0.805}, "Br1": {"Vzz_1e21_V_per_m2": 19.8, "asymmetry": 0.06, "Vzz_axis": "towards a neighbouring Zn", "isotope": "79Br", "quadrupole_coupling_size_MHz": 148, "highest_NQR_line_MHz": 73.9}, "Br2": {"Vzz_1e21_V_per_m2": 21.7, "asymmetry": 0.02, "Vzz_axis": "towards a neighbouring Zn", "isotope": "79Br", "quadrupole_coupling_size_MHz": 162, "highest_NQR_line_MHz": 81.0}, "Br3": {"Vzz_1e21_V_per_m2": 23.7, "asymmetry": 0.08, "Vzz_axis": "towards a neighbouring Zn", "isotope": "79Br", "quadrupole_coupling_size_MHz": 177, "highest_NQR_line_MHz": 88.5}, "Br4": {"Vzz_1e21_V_per_m2": 20.8, "asymmetry": 0.26, "Vzz_axis": "towards a neighbouring Zn", "isotope": "79Br", "quadrupole_coupling_size_MHz": 156, "highest_NQR_line_MHz": 78.6}}}, "structure": {"cell": {"a": 7.487, "b": 9.576, "c": 15.439, "beta": 120.88}, "sites": [["Rb", "4e", 0.1035, 0.0104, 0.3253], ["Rb", "4e", 0.3409, 0.1186, 0.1065], ["Zn", "4e", 0.3272, 0.7246, 0.0777], ["Br", "4e", 0.1012, 0.6875, 0.6332], ["Br", "4e", 0.2169, 0.6691, 0.4165], ["Br", "4e", 0.344, 0.0241, 0.5813], ["Br", "4e", 0.3304, 0.1897, 0.8041]], "relaxed_in": "r²SCAN+rVV10", "starting_structure": "a calculated one from the Materials Project"}, "ground_state": {"method": "r²SCAN+rVV10", "program": "dft", "energy_above_hull_meV_per_atom": 0, "magnetic_order": "none"}, "notes_on_the_results": {"notes": ["By Löwdin's projections, Br2's p orbital along the axis of Vzz holds 1.80 electrons, and the two across it 1.95 each on average; Br3's p orbital along the axis of Vzz holds 1.79 electrons, and the two across it 1.95 each on average; Br4's p orbital along the axis of Vzz holds 1.80 electrons, and the two across it 1.95 each on average. These counts move charge from anions to cations, so they compare only between sites with like neighbours, and to about 0.03 electron. In our tests an imbalance of under 0.2 electron followed the gradient poorly.", "Where the asymmetry is near 1, Vzz's sign and axis say little."]}, "run_times": {"this_property": ["r²SCAN+rVV10 single point with electric field gradients (28 atoms, 40 k-points): 18 s on 16 vCPUs (AMD EPYC).", "r²SCAN+rVV10 single point (28 atoms, 40 k-points): 32 s on 16 vCPUs (AMD EPYC).", "Together these used 13 vCPU-minutes."]}}